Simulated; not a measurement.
{"formula": "Y2Ru2Sn", "space_group": "C2/c", "property": "orbital make-up of the electronic states", "method": {"name": "r²SCAN, with Löwdin's projections of the states", "program": "our DFT code", "known_error": "In our tests on 61 crystals, our DFT code and VASP agreed within 0.05 eV on a centre and 1 point on a share nine times in ten, but another choice of orbitals often changes a share by 10 to 60% of itself, and typically moves a centre by 0.1 eV, or by 0.3 for an early metal's d and 0.7 for a metal's p."}, "notes": ["Our DFT code projects the states on free atoms' orbitals, made orthogonal by Löwdin's method, and our own script averages over energy, so counts and shares are approximate.", "A shell's centre is the mean energy of the middle 80% of its filled states, over all its element's atoms, and its marks are the means around their 10% and 90% points. Its count includes its share of the bonds, so a formally empty shell has one too.", "Energies are from the Fermi level, and states are counted down to −12 eV, or −17 for Y 4d, Sn 5s and Sn 5p. A shell may have gaps between its marks, so its centre is a mean and needn't be a level. Weight in a distant band can pull a mark far out, and the centre too.", "Densities of states are of both spins, and are converged to about 5%, except beside narrow peaks and in dips. Those at the Fermi level are averaged over about 0.1 eV, so beside a steep edge they take in its tail.", "The rest of the states lies in shells that aren't named, such as most elements' outer s, or in no orbital, as between the atoms. Most metals' empty p shells aren't projected on, so their neighbours' counts and shares take in part of that weight.", "The d shell of Y is wide enough to take in part of the neighbours' states, so its weight in the filled states and at the Fermi level can be too high.", "These states are calculated without spin–orbit coupling, which would split Sn 5p."], "structure": {"cell": {"a": 10.053, "b": 5.524, "c": 8.068, "beta": 105.68}, "sites": [["Y", "8f", 0.145, 0.157, 0.1458], ["Ru", "8f", 0.1451, 0.3424, 0.5103], ["Sn", "4e", 0, 0.6378, 0.25]], "relaxed_in": "r²SCAN", "starting_structure": "a calculated one from the Alexandria database"}, "values": {"filled_shells": {"Y 4d": {"electrons_per_atom": 1.9, "centre_eV": -2.07, "lower_mark_eV": -4.8, "upper_mark_eV": -0.5}, "Ru 4d": {"electrons_per_atom": 7.5, "centre_eV": -2.06, "lower_mark_eV": -3.6, "upper_mark_eV": -0.6}, "Sn 5s": {"electrons_per_atom": 1.3, "centre_eV": -8.03, "lower_mark_eV": -8.6, "upper_mark_eV": -4.3}, "Sn 5p": {"electrons_per_atom": 2.8, "centre_eV": -2.97, "lower_mark_eV": -4.5, "upper_mark_eV": -0.8}}, "states_at_the_fermi_level_per_eV_per_atom": 0.28, "mean_states_per_eV_per_atom_in_ranges_from_the_fermi_level": {"−1.5 to 0 eV": 1.07, "−0.3 to 0 eV": 0.6, "0 to 0.3 eV": 0.36, "0 to 1.5 eV": 0.7}, "shares_at_the_fermi_level_percent": {"Ru 4d": 35, "Y 4d": 32, "Sn 5p": 14, "Sn 5s": 2, "the rest": 17}, "states_at_the_fermi_level_per_eV_per_atom_of_its_element": {"Y 4d": 0.22, "Ru 4d": 0.25, "Sn 5s": 0.023, "Sn 5p": 0.19}}, "ground_state": {"method": "r²SCAN", "program": "our DFT code", "energy_above_hull_meV_per_atom": 20, "magnetic_order": "none"}, "notes_on_the_results": {"notes": ["Within 1.5 eV of the Fermi level the density of states, per eV and atom and averaged over about 0.1 eV, is highest (1.64) at −1.15 eV. Within 1.5 eV of the Fermi level it is lowest (0.28) at the Fermi level."]}, "run_times": {"this_property": ["Our DFT code, r²SCAN single point with density of states (10 atoms, 320 k-points, 1,764-point k-mesh for the density of states): 52 s on 16 vCPUs (AMD EPYC)."]}}